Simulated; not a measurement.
{"formula": "La2Zn2Ge", "space_group": "C2/m", "property": "relaxed structure and formation energy", "method": {"name": "r²SCAN", "program": "dft", "known_error": "On alloys and other crystals with few anions or none in our tests, it missed measured formation enthalpies by 0.05 eV per atom and volumes by 1.5% on average. Its competing phases and elements may have used any of our builds. Put on one zero, their energies agreed within 0.13 meV per atom in nine of ten, but about one magnetic run in fifty ended in another state."}, "notes": ["A learned potential took the relaxation's first steps, and DFT finished it. No distortion of lower symmetry was looked for, except any that an order of spins or orbitals brings, so the crystal may be unstable against one.", "The hull is built from a list of measured and predicted phases of these elements, in the same method. Most of those were relaxed by a learned potential and then loosely by DFT, which in a few left the potential's cell as it was.", "The states at the Fermi level are averaged over about 0.1 eV.", "A label such as La1 counts that element's sites, in the structure's order.", "The formation energy is relative to double hcp La, hcp Zn and diamond Ge.", "Our list of phases has no other structure of this formula, so none was compared."], "caution": "Some of these results are doubtful; see the notes after them.", "values": {"formation_energy_eV_per_atom": -0.585, "energy_above_hull_meV_per_atom": 74, "cohesive_energy_eV_per_atom": 3.52, "band_gap_eV": 0.0, "states_at_fermi_level_per_eV_per_atom": 0.65, "unenhanced_sommerfeld_coefficient_mJ_per_K2_per_mol_of_atoms": 1.54, "density_g_per_cm3": 6.32, "volume_Å3_per_atom": 25.27, "magnetic_order": "ferromagnetic", "kind_of_order_is_decided_in_this_method": false, "net_moment_μB_per_formula_unit": 0.9, "dimensions_of_bonding": 3, "is_polar": false, "nearest_neighbours_Å": {"Zn–Zn": 2.45, "Zn–Ge": 2.49, "La–Zn": 3.2, "La–Ge": 3.22}, "neighbours": {"La1": "6 Zn at 3.20 to 3.30 Å, 2 Ge at 3.22 Å and 3 La (1 at 3.86 and 2 at 3.93 Å)", "La2": "4 Ge (2 at 3.22, 1 at 3.33 and 1 at 3.40 Å) and 7 Zn at 3.27 to 3.36 Å", "Zn1": "1 Zn at 2.45 Å, 2 Ge at 2.49 Å and 6 La at 3.20 to 3.36 Å", "Zn2": "1 Ge at 2.58 Å, 1 Zn at 3.17 Å and 7 La at 3.23 to 3.34 Å", "Ge": "3 Zn (2 at 2.49 and 1 at 2.58 Å) and 6 La (4 at 3.22, 1 at 3.33 and 1 at 3.40 Å)"}, "lowest_mixture_of_other_formulas": [{"formula": "La4Ge3", "space_group": "I-43d", "share_of_atoms": 0.382, "formation_energy_eV_per_atom": -0.974, "structure_is_by_analogy": true}, {"formula": "LaZn2", "space_group": "Imma", "share_of_atoms": 0.327, "formation_energy_eV_per_atom": -0.4, "structure_is_from": "the Materials Project"}, {"formula": "La2Zn5Ge", "space_group": "Cmcm", "share_of_atoms": 0.291, "formation_energy_eV_per_atom": -0.537, "structure_is_by_analogy": true}], "energy_above_that_mixture_meV_per_atom": 74}, "structure": {"cell": {"a": 11.536, "b": 4.216, "c": 11.445, "beta": 114.75}, "sites": [["La", "4i", 0.097, 0, 0.3975], ["La", "4i", 0.2992, 0, 0.8616], ["Zn", "4i", 0.0317, 0, 0.9104], ["Zn", "4i", 0.3684, 0, 0.3761], ["Ge", "4i", 0.4264, 0, 0.1815]], "relaxed_in": "r²SCAN", "before_relaxation": {"source": "a calculated one from the Alexandria database", "space_group": "C2/m", "cell": {"a": 11.572, "b": 4.263, "c": 11.404, "beta": 116.29}, "sites": [["La", "4i", 0.1046, 0, 0.396], ["La", "4i", 0.2939, 0, 0.8576], ["Zn", "4i", 0.0399, 0, 0.9171], ["Zn", "4i", 0.3795, 0, 0.3851], ["Ge", "4i", 0.4288, 0, 0.1831]]}}, "notes_on_the_results": {"notes": ["The magnetic order is undecided, since the lowest states are too close to rank with confidence. DFT often gives a metal weak moments that the real one lacks, so this one's may not be real."]}, "run_times": {"relaxation_and_ground_state": ["The learned potential PET-MAD, first guess at the structure, which DFT may not use (10 atoms): 10 s on 4 vCPUs (AMD EPYC).", "r²SCAN single point, 2 runs (10 atoms): 18 s (135 k-points, light settings) and 31 s (40 k-points, spin-polarised) on 4 vCPUs.", "r²SCAN single point, 11 runs: from 9 s (10 atoms, 162 k-points, spin-polarised, light settings) to 52 s (20 atoms, 72 k-points, spin-polarised, light settings) on 16 vCPUs (AMD EPYC), summing to 3.5 min.", "r²SCAN relaxation, 2 runs (10 atoms): 19 s (180 k-points, 7 steps) and 67 s (200 k-points, spin-polarised, 8 steps) on 16 vCPUs (AMD EPYC).", "r²SCAN single point with band energies (10 atoms, 400 k-points, bands at 264 k-points, spin-polarised): 49 s on 16 vCPUs (AMD EPYC).", "Together these used 95 vCPU-minutes."]}}